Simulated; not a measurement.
{"formula": "Tl2NiSnO6", "space_group": "C2", "property": "refractive index and optical absorption", "method": {"name": "r²SCAN+U by independent particles, moved to HSE06's gap, without excitons, local fields, phonons or spin–orbit coupling", "program": "dft", "known_error": "We have no test on magnets, and in our tests on 54 other crystals with direct gaps over 1.2 eV, it missed the refractive index measured below the gap by 3% on average."}, "notes": ["HSE06 can hold up moments and open a false gap in a compound that is really a metal, as many with one d electron or a mixed valence are.", "The onsets share the error of HSE06's gap. In our tests on 44 magnetic insulators of 3d metals, HSE06 missed the measured gap, mostly an edge of absorption, by 0.7 eV on average, and was usually too wide.", "The remaining notes are on the crystal's structure and ground state.", "In our tests on oxides of divalent Mn or Ni, the gap in r²SCAN with a U was mostly too narrow, by up to 1.8 eV.", "r²SCAN+U can choose the wrong magnetic order, or give one to a crystal that really has none."], "caution": "Some of these results are doubtful; see the notes after them.", "structure": {"cell": {"a": 9.671, "b": 5.601, "c": 5.385, "beta": 122.9}, "sites": [["Tl", "4c", 0.2499, 0, 0.2201], ["Ni", "2a", 0, 0.4874, 0], ["Sn", "2b", 0, 0.987, 0.5], ["O", "4c", 0.0759, 0.2402, 0.8231], ["O", "4c", 0.0764, 0.7378, 0.8302], ["O", "4c", 0.2435, 0.9675, 0.6034]], "relaxed_in": "r²SCAN+U (U = 2.4 eV on Ni)", "starting_structure": "a calculated one from the Alexandria database"}, "values": {"refractive_index_at_long_wavelengths": 2.36, "electronic_permittivity": 5.58, "refractive_index_at_589_nm": 2.61, "refractive_index_at_589_nm_by_polarisation": {"along b": 2.5, "at 49° from a": 2.62, "at 16° from c": 2.71}, "birefringence_at_long_wavelengths": 0.172, "birefringence_at_589_nm": 0.212, "abbe_number": null, "onset_of_direct_absorption_at_1_per_μm_eV": 1.74, "onset_above_band_gap_eV": 0.65, "onset_of_direct_absorption_at_10_per_μm_eV": 2.74, "direct_absorption_at_589_nm_per_μm": 3.6, "efficiency_of_an_ideal_solar_cell_0.5_μm_thick_by_direct_absorption_percent": 18.6}, "ground_state": {"method": "r²SCAN+U", "program": "dft", "energy_above_hull_meV_per_atom": 52, "magnetic_order": "antiferromagnetic"}, "notes_on_the_results": {"notes": ["Every transition is moved up by 0.80 eV, which makes the least direct gap 1.09 eV, as in HSE06. That is also its band gap.", "The transition across r²SCAN+U's least direct gap is forbidden or nearly so: its Kane energy 2|p|²/m is under 0.01 eV. The first transition at that point whose mean Kane energy is 1 eV or more lies 0.97 eV higher.", "Direct absorption that is under 1 per μm, but can still matter in a thick piece, begins at the least direct gap of 1.09 eV.", "Some polarisation reaches 1 per μm at 1.71 eV, and at 2.03 eV all of them do, a spread of 0.32 eV. The first polarisation lies at 10° from b and the last at 4° from c, 89° apart.", "Up to 8 eV, the mean ε₂, smoothed by 0.1 eV, has peaks of 4.4 at 4.6 eV and 4.0 at 5.9 eV.", "Light of 589 nm lies above the direct gap, so the index there is the real part of a complex one, which we haven't tested and which can change fast with the wavelength. The mean index rises by 0.0677 from 656 to 486 nm, for an Abbe number of 23.8, which doesn't count, since the crystal absorbs at or near those wavelengths.", "Sunlight (AM1.5G) offers 44.4 mA/cm² above the band gap of 1.09 eV, of which a film 500 nm thick on a mirror, with no reflection at its front, absorbs 25.8. With only the radiative loss of a perfect absorber with that gap, a film's efficiency would be 18.6%. That is as uncertain as the absorption near the edge.", "The shift exceeds the gap that it corrects, so the strength of the absorption near the edge is uncertain. Where that absorption is strong, the index is uncertain too, even at long wavelengths. In a magnet one shift for all transitions is crude, and those within an ion's own shell, which colour many such crystals, are missing. If p, d or f levels of Tl form a band edge, spin–orbit coupling mixes them, which can brighten a weak or forbidden transition, though not one that parity forbids, and can shrink the spread between polarisations."]}, "run_times": {"this_property": ["HSE06 single point with band energies (20 atoms, 32 k-points, bands at 1 k-point, spin-polarised): 35 s on 16 vCPUs (AMD EPYC).", "r²SCAN+U single point with independent-particle optics (20 atoms, 384 k-points, 96-point k-mesh for the optics, 160 bands, k·p interpolation between the k-points, spin-polarised): 2.0 min on 16 vCPUs (AMD EPYC).", "r²SCAN+U single point with independent-particle optics (20 atoms, 384 k-points, 1 k-point for the optics, 34 empty bands, spin-polarised): 7.4 min on 16 vCPUs (Intel Xeon).", "Together these used 2.7 vCPU-hours."]}}